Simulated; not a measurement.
{"formula": "Na2WO4", "space_group": "Fd-3m", "property": "relaxed structure and ground state", "method": {"name": "vdW-DF2", "program": "VASP 6.6.1", "in_general": "The crystal is relaxed with density functional theory in VASP, a plane-wave PAW code, using vdW-DF2, a nonlocal van der Waals functional, with spin. DFT starts from a learned potential's guess (PET-MAD or PET-OMat) where that lies near the starting structure, and from the starting structure too where the guess goes far. A few collinear magnetic orders are tried wherever a moment survives, and the relaxation keeps the starting symmetry unless such an order lowers it. All this is at 0 K, for perfectly ordered crystals, without zero-point energy, spin–orbit coupling or a Hubbard U. VASP gives the energies, forces and stresses, and our own optimiser moves the atoms and the cell, with the stress corrected for the finite cutoff."}, "structure": {"origin_choice": 2, "cell": {"a": 9.258}, "sites": [["Na", "16c", 0, 0, 0], ["W", "8b", 0.375, 0.375, 0.375], ["O", "32e", 0.2614, 0.2614, 0.2614]], "relaxed_in": "vdW-DF2", "starting_structure": "a measured one from the Crystallography Open Database", "before_relaxation": {"space_group": "Fd-3m", "origin_choice": 2, "cell": {"a": 9.13}, "sites": [["Na", "16c", 0, 0, 0], ["W", "8b", 0.375, 0.375, 0.375], ["O", "32e", 0.2622, 0.2622, 0.2622]]}}, "values": {"volume_Å3_per_atom": 14.17, "density_g_per_cm3": 4.92, "formation_energy_eV_per_atom": -2.522, "band_gap_eV": 4.86, "least_direct_gap_eV": 4.86, "magnetic_order": "none"}, "measured": ["Measured at 298 K: a = 9.130 Å (Fortes, Acta Crystallographica E, 2015; COD 2240656). The relaxed volume is 4.3% larger. In the measured cell, the relaxed fractional coordinates put every atom within 0.02 Å of its measured place."], "notes_on_the_results": {"notes": ["Relaxed Na₂WO₄: space group Fd-3m, 14 atoms in the primitive cell, 14.17 Å³ per atom, 4.92 g/cm³", "Neighbours: Na has 6 O at 2.42 Å [NaO₆ octahedron, angles 85 to 95°]. W has 4 O at 1.82 Å [WO₄ tetrahedron]. O has 1 W at 1.82 Å and 3 Na at 2.42 Å. The shortest Na–Na distance is 3.27 Å and Na–W 3.84 Å.", "Formation energy: −2.522 eV per atom, from bcc Na (space group Im-3m), bcc W (space group Im-3m) and O₂ molecules.", "Magnetism: no moments survive from a start with parallel spins.", "Band gap (vdW-DF2): 4.86 eV, direct, at Γ."]}, "run_times": {"this_calculation": ["VASP, vdW-DF2 single point, 2 runs (14 atoms): 39 s (5×5×5 k-mesh) and 98 s (3×3×3 k-mesh, spin-polarised, light settings) on 16 vCPUs.", "The learned potential PET-OMat, finite-difference Hessian to precondition DFT's relaxation (14 atoms): 8 s on 4 vCPUs (AMD EPYC).", "VASP, vdW-DF2 relaxation (14 atoms, 3×3×3 k-mesh, 3 steps): 60 s on 16 vCPUs (AMD EPYC).", "VASP, vdW-DF2 single point with band energies (14 atoms, 4×4×4 k-mesh, bands at 34 k-points): 60 s on 16 vCPUs (AMD EPYC).", "Together these used 69 vCPU-minutes."]}}